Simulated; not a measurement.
{"formula": "GaAlAs2", "space_group": "P-4m2", "property": "a dopant's or impurity's charge states, levels and formation energy", "of": {"defect": "Ru on Al's site"}, "series": ["Guests on Al's site in GaAlAs2 (P-4m2)", "Ru on Al's site in different crystals"], "results": {"r²SCAN": {"method": {"name": "r²SCAN supercell at one k-point, searched from several starting structures in PBEsol, corrected for its size, and set against HSE06's band edges, with the energies of the states that are stable or nearly so from a larger supercell of 96 atoms at four k-points", "program": "VASP 6.6.1 for the supercells and the alignment of the band edges, and our DFT code for the host's permittivities, gap in HSE06 and competing phases, with our own scripts for the search, the relaxations and the size correction", "known_error": "As it's run here, against 33 measured levels of 4d and 5d metals on a site (21 in Si or Ge), this method was 0.18 eV off on average, or 14% of the gap (35% at worst), and mostly too high, where guessing mid-gap is 26% off. Any that it didn't find in the gap (5) count as at its edge. That passed our mark. The tests of the method as it's run here weren't blind: the calculation, and our rules for which values count, were refined after results on those cases had been seen, though nothing was fitted to them. Formation energies were checked only for 8 interstitial 3d metals in Si, and were 0.43 eV (16%) from measured ones on average, and mostly too low.", "formation_energies": "They are VASP's, all shifted by under 0.01 eV, which is our DFT code's difference from it on single points at a charge of 0, each with its own elements. That is because VASP's PAW files here are lighter."}, "values": {"host_band_gap_in_HSE06_eV": 1.85, "stable_charges": [1, 0, -1, -2], "transition_levels": [{"charges": "+1/0", "above_valence_band_eV": 0.91, "below_conduction_band_eV": 0.93}, {"charges": "0/-1", "above_valence_band_eV": 1.36, "below_conduction_band_eV": 0.49}, {"charges": "-1/-2", "above_valence_band_eV": 1.74, "below_conduction_band_eV": 0.1}], "formation_energy_with_fermi_level_at_valence_band_top_eV": {"+1": 1.57, "0": 2.48, "-1": 3.84, "-2": 5.58, "-3": 8.22}, "formation_energy_with_fermi_level_in_mid_gap_eV": 2.48, "growth_for_these_energies": {"favours_the_defect": "most", "chemical_potentials_from_elements_at_0_K_eV": {"Ru": -0.6, "Al": -0.88}, "in_equilibrium_with": ["solid RuAs₂ from the Materials Project", "solid AlAs from the Materials Project", "solid Ru₂Al₃ from the Materials Project"]}, "unpaired_electrons": {"+1": 0, "0": 1, "-1": null, "-2": 3}, "capture_of_a_carrier": {"check_of_the_relaxation_energy": {"method": "r²SCAN in VASP, on its own structures, corrected for each cell's size", "in_the_first_supercell_at_one_k_point_eV": 0.19, "in_96_atoms_with_four_k_points_eV": 0.17}, "charge_before": 1, "captures": "electron", "zero_phonon_line_eV": 0.93, "relaxation_energy_eV": 0.19, "mean_phonon_energy_meV": 24, "huang_rhys_factor": 7.8, "classical_barrier_to_nonradiative_capture_eV": 0.73, "emission_peak_if_radiative_eV": 0.74, "emission_width_at_300_K_eV": 0.24}}, "bader_charges": {"method": "Bader's partition of r²SCAN's density in our DFT code, on VASP's structures and spins, in units of e. They are usually much smaller than formal charges.", "by_the_cell's_charge": {"+1": {"guest": 0.14, "atom_that_it_replaces": 2.11, "nearest_neighbours": [{"element": "As", "count": 4, "mean_charge": -0.84, "in_the_perfect_crystal": -1.45}]}, "0": {"guest": 0.12, "atom_that_it_replaces": 2.11, "nearest_neighbours": [{"element": "As", "count": 4, "mean_charge": -0.91, "in_the_perfect_crystal": -1.45}]}, "−1": {"guest": 0.09, "atom_that_it_replaces": 2.11, "nearest_neighbours": [{"element": "As", "count": 4, "mean_charge": -0.98, "in_the_perfect_crystal": -1.45}]}, "−2": {"guest": 0.05, "atom_that_it_replaces": 2.11, "nearest_neighbours": [{"element": "As", "count": 4, "mean_charge": -1.05, "in_the_perfect_crystal": -1.45}]}}}, "second_code": {"method": "Our DFT code repeated the stable states in r²SCAN as single points on VASP's structures and spins, with its own PAW files and its own energies of the elements. It then searched each for a lower electronic state, with the spin free and the atoms held. The structures, the band edges, any change in a larger supercell and any hydrogen-like estimate are taken from the first calculation, so those aren't checked.", "levels_above_valence_band": {"(+1/0)": {"VASP_eV": 0.91, "dft_eV": 0.91, "difference_as_percent_of_the_gap": -0.4}, "(0/−1)": {"VASP_eV": 1.36, "dft_eV": 1.35, "difference_as_percent_of_the_gap": -0.5}, "(−1/−2)": {"VASP_eV": 1.74, "dft_eV": 1.74, "difference_as_percent_of_the_gap": -0.3}}, "formation_energy_from_the_elements_in_mid_gap": {"VASP_eV": 2.75, "dft_eV": 2.75, "difference_as_percent": 0.1}, "search_by_charge": {"+1": "It found no state more than 0.05 eV lower.", "0": "It found no state more than 0.05 eV lower.", "−1": "It found no state more than 0.05 eV lower.", "−2": "It found no state more than 0.05 eV lower."}}, "g0w0": {"method": "Our DFT code ran G₀W₀ from r²SCAN, without spin–orbit coupling, on the host's own cell, with a k-mesh of 4×4×3, and on the defect's closed shells, with the supercell's 48 sites and one k-point. A closed shell's quasiparticle gives the level with the atoms held, and our own code corrects that for the cell's size, taking its charge as a point. VASP's energy of the relaxation that follows is added where an electron leaves, and subtracted where one arrives. A level that takes several electrons at once is the mean of its steps. These levels weren't converged in the cell's size or checked against measurements, and a d or f level can depend strongly on the functional from which G₀W₀ starts.", "host's_gap_eV": 2.04, "levels": {"(+1/0)": {"r²SCAN's_level_as_percent_of_HSE06's_gap": 49, "G₀W₀'s_level_above_its_valence_band_eV": 1.01, "as_percent_of_its_gap": 49, "steps": [{"from_charge": 1, "to_charge": 0, "G₀W₀'s_level_with_the_atoms_held_eV": 1.18, "r²SCAN's_relaxation_energy_eV": 0.19, "change_in_a_larger_supercell_eV": 0.02}]}}}}, "HSE06": {"method": {"name": "HSE06 supercell at one k-point, with the atoms relaxed from where r²SCAN left them after a search in PBEsol, and corrected for its size, with r²SCAN's changes of energy in a larger supercell of 96 atoms at four k-points", "program": "Our DFT code, after the semilocal runs in VASP 6.6.1, with our own scripts for the search, the relaxations and the size correction", "known_error": "As it's run here, against 33 measured levels of 4d and 5d metals on a site (21 in Si or Ge), this method was 0.12 eV off on average, or 10% of the gap (32% at worst), and mostly too high, where guessing mid-gap is 26% off. Any that it didn't find in the gap (6) count as at its edge. That passed our mark. The tests of the method as it's run here weren't blind: the calculation, and our rules for which values count, were refined after results on those cases had been seen, though nothing was fitted to them."}, "values": {"host_band_gap_eV": 1.85, "stable_charges": [1, 0, -1, -2], "transition_levels": [{"charges": "+1/0", "above_valence_band_eV": 0.81, "below_conduction_band_eV": 1.03}, {"charges": "0/-1", "above_valence_band_eV": 1.28, "below_conduction_band_eV": 0.56}, {"charges": "-1/-2", "above_valence_band_eV": 1.7, "below_conduction_band_eV": 0.15}], "capture_of_a_carrier": {"check_of_the_relaxation_energy": {"method": "r²SCAN in VASP, on its own structures, corrected for each cell's size", "in_the_first_supercell_at_one_k_point_eV": 0.19, "in_96_atoms_with_four_k_points_eV": 0.17}, "charge_before": 1, "captures": "electron", "zero_phonon_line_eV": 1.03, "relaxation_energy_eV": 0.21, "mean_phonon_energy_meV": 24, "huang_rhys_factor": 8.7, "classical_barrier_to_nonradiative_capture_eV": 0.81, "emission_peak_if_radiative_eV": 0.82, "emission_width_at_300_K_eV": 0.25}}, "second_code": {"method": "For a random sample, VASP repeated this study in HSE06 with its own PAW files, from the same structures of r²SCAN's, which it relaxed. It shares the host's gap, the step from the supercell's k-point to the valence-band top, the permittivity and r²SCAN's changes in a larger supercell. It tried only the spins that r²SCAN had, and made no search for a lower state.", "levels_above_valence_band": {"(+1/0)": {"dft_eV": 0.81, "VASP_eV": 0.82, "difference_as_percent_of_the_gap": 0.5}, "(0/−1)": {"dft_eV": 1.28, "VASP_eV": 1.29, "difference_as_percent_of_the_gap": 0.5}, "(−1/−2)": {"dft_eV": 1.7, "VASP_eV": 1.7, "difference_as_percent_of_the_gap": 0.3}}, "formation_energy_from_the_elements_in_mid_gap": {"dft_eV": 2.54, "VASP_eV": 2.52, "difference_as_percent": -0.6}}}, "DD-RSH-CAM": {"method": {"name": "DD-RSH-CAM supercell at one k-point, with the atoms relaxed from where r²SCAN left them after a search in PBEsol, and corrected for its size, with r²SCAN's changes of energy in a larger supercell of 96 atoms at four k-points", "program": "Our DFT code, after the semilocal runs in VASP 6.6.1, with our own scripts for the search, the relaxations and the size correction", "known_error": "As it's run here, against 31 measured levels of 4d and 5d metals on a site (21 in Si or Ge), this method was 0.17 eV off on average, or 13% of the gap (32% at worst), and mostly too high, where guessing mid-gap is 25% off. Any that it didn't find in the gap (6) count as at its edge. That passed our mark. It gave no value for 2 more. The tests of the method as it's run here weren't blind: the calculation, and our rules for which values count, were refined after results on those cases had been seen, though nothing was fitted to them."}, "values": {"host_band_gap_eV": 2.01, "stable_charges": [1, 0, -1, -2], "transition_levels": [{"charges": "+1/0", "above_valence_band_eV": 0.81, "below_conduction_band_eV": 1.2}, {"charges": "0/-1", "above_valence_band_eV": 1.26, "below_conduction_band_eV": 0.75}, {"charges": "-1/-2", "above_valence_band_eV": 1.66, "below_conduction_band_eV": 0.36}], "capture_of_a_carrier": {"check_of_the_relaxation_energy": {"method": "r²SCAN in VASP, on its own structures, corrected for each cell's size", "in_the_first_supercell_at_one_k_point_eV": 0.19, "in_96_atoms_with_four_k_points_eV": 0.17}, "charge_before": 1, "captures": "electron", "zero_phonon_line_eV": 1.2, "relaxation_energy_eV": 0.09, "mean_phonon_energy_meV": null, "huang_rhys_factor": null, "classical_barrier_to_nonradiative_capture_eV": null, "emission_peak_if_radiative_eV": 1.11, "emission_width_at_300_K_eV": 0.16}}, "second_code": {"method": "For a random sample, VASP repeated this study in DD-RSH-CAM with its own PAW files, from the same structures of r²SCAN's, which it relaxed. It shares the host's gap, the step from the supercell's k-point to the valence-band top, the permittivity and r²SCAN's changes in a larger supercell. It tried only the spins that r²SCAN had, and made no search for a lower state."}}}, "agreement": "The functionals r²SCAN, HSE06 and DD-RSH-CAM agree that this defect can turn positive (a donor level) or negative (an acceptor level), and that it is stable at a charge of +1, 0, −1 and −2. A level counts here however deep it is, and needn't dope the crystal. Of the levels that can be compared, (0/−1) differs most: r²SCAN, HSE06 and DD-RSH-CAM put it 74%, 69% and 63% of the way up their gaps, and differ by 11% of the gap. These results aren't independent: the hybrids start from r²SCAN's structures and spins, or from each other's, and try no other charge, and r²SCAN takes HSE06's band edges.", "formation_energy_from_the_elements_in_mid_gap": {"about": "The guest comes from its element at 0 K, and any atom that it replaces returns to its own, so no compound limits their chemical potentials. The Fermi level is in the middle of HSE06's gap, and each method has its own lowest charge there. The elements have r²SCAN's structures and magnetic orders in each method, but for weak moments and moves worth under 0.05 eV, and any change that r²SCAN found in a larger supercell is added in each. Unless it's noted otherwise, the r²SCAN and rev-vdW-DF2 values are VASP's, shifted by our DFT code's difference from it on single points in r²SCAN. The HSE06 value comes from the same code and supercells as its levels, with no dispersion forces. The rev-vdW-DF2 value comes from single points in VASP on r²SCAN's structures and spins, at each charge within 0.5 eV of the lowest in r²SCAN. HSE06's and rev-vdW-DF2's formation energies haven't been checked against measurements. The charge in mid-gap is 0 in r²SCAN, 0 in HSE06, +1 in rev-vdW-DF2. HSE06's value rests on elemental Ru, and a hybrid is poorly suited to a metal with partly filled d bands.", "r²SCAN": {"program": "VASP, shifted towards our DFT code", "charge": 0, "energy_eV": 2.75}, "HSE06": {"program": "our DFT code", "charge": 0, "energy_eV": 2.54, "by_charge_with_fermi_level_at_valence_band_top_eV": {"+1": 1.72, "0": 2.54, "−1": 3.82, "−2": 5.51}}, "rev-vdW-DF2": {"program": "VASP, shifted towards our DFT code", "charge": 1, "energy_eV": 2.73}, "agreement": {"on_the_sign": "they agree", "spread_eV": 0.21, "spread_as_percent_of_the_mean_size": 8}}, "explaining_quantities": {"about": "These are for the first supercell, and the charges that came out stable, except those whose energy is only an estimate. Each functional relaxes from the last one's structure, and stops once it's predicted to gain under 8 meV more (16 in r²SCAN, after its first step), so distances may be a few hundredths of an Å off its own minimum, or still the last one's. One k-point can split bonds that should be equal, by as much as 6% for a soft centre in a narrow gap, and so a splitting of that size doesn't show a real distortion. A guest's move off its site may be false too. Orbitals are Kohn–Sham ones at the supercell's one k-point, which misses the band edges, and count from that functional's own valence-band top with no correction for the cell's charge, so they aren't transition levels. The nearest atoms needn't all be bonded.", "host_band_edges_on_r²SCAN's_structure_with_the_mean_potentials_aligned": {"r²SCAN": {"valence_band_top_eV": 0.0, "conduction_band_bottom_eV": 1.45}, "HSE06": {"valence_band_top_eV": -0.2, "conduction_band_bottom_eV": 1.65}}, "host_static_permittivity_in_r²SCAN_principal_values": [11.8, 11.8, 11.8], "r²SCAN": {"moments_and_shares": "within VASP's atomic spheres", "nearest_atoms_of_the_replaced_atom_Å": {"As": [2.45, 2.45, 2.46, 2.45]}, "by_charge": {"+1": {"nearest_atoms_Å": {"As": [2.37, 2.38, 2.39, 2.39]}, "guest_off_its_site_Å": 0.04, "largest_move_of_a_host_atom_Å": 0.11, "the_cell's_moment_μB": 0, "highest_filled_orbital": {"eV": -0.27, "percent_on_the_guest": 33}, "lowest_empty_orbital": {"eV": 0.98, "percent_on_the_guest": 55}}, "0": {"nearest_atoms_Å": {"As": [2.39, 2.39, 2.4, 2.4]}, "guest_off_its_site_Å": 0.07, "largest_move_of_a_host_atom_Å": 0.11, "the_cell's_moment_μB": 1, "moment_on_the_guest_μB": 0.56, "highest_filled_orbital": {"eV": 0.66, "percent_on_the_guest": 53}, "lowest_empty_orbital": {"eV": 1.22, "percent_on_the_guest": 53}}, "-1": {"is_settled": false, "nearest_atoms_Å": {"As": [2.39, 2.4, 2.42, 2.43]}, "guest_off_its_site_Å": 0.02, "largest_move_of_a_host_atom_Å": 0.1, "the_cell's_moment_μB": 2, "moment_on_the_guest_μB": 1.16, "highest_filled_orbital": {"eV": 0.98, "percent_on_the_guest": 52}, "lowest_empty_orbital": {"eV": 1.37, "percent_on_the_guest": 52}}, "-2": {"nearest_atoms_Å": {"As": [2.42, 2.42, 2.42, 2.43]}, "guest_off_its_site_Å": 0.0, "largest_move_of_a_host_atom_Å": 0.06, "the_cell's_moment_μB": 3, "moment_on_the_guest_μB": 1.7, "highest_filled_orbital": {"eV": 1.22, "percent_on_the_guest": 51}, "lowest_empty_orbital": {"eV": 1.98, "percent_on_the_guest": 50}}}}, "HSE06": {"moments_and_shares": "Hirshfeld's and Voronoi's, in our DFT code", "nearest_atoms_of_the_replaced_atom_Å": {"As": [2.45, 2.45, 2.46, 2.45]}, "by_charge": {"+1": {"nearest_atoms_Å": {"As": [2.36, 2.37, 2.37, 2.38]}, "guest_off_its_site_Å": 0.04, "largest_move_of_a_host_atom_Å": 0.12, "the_cell's_moment_μB": 0, "highest_filled_orbital": {"eV": -0.36, "percent_on_the_guest": 6}, "lowest_empty_orbital": {"eV": 1.38, "percent_on_the_guest": 36}}, "0": {"nearest_atoms_Å": {"As": [2.38, 2.38, 2.39, 2.4]}, "guest_off_its_site_Å": 0.08, "largest_move_of_a_host_atom_Å": 0.12, "the_cell's_moment_μB": 1, "moment_on_the_guest_μB": 0.6, "highest_filled_orbital": {"eV": 0.45, "percent_on_the_guest": 30}, "lowest_empty_orbital": {"eV": 1.63, "percent_on_the_guest": 36}}, "-1": {"nearest_atoms_Å": {"As": [2.39, 2.39, 2.43, 2.43]}, "guest_off_its_site_Å": 0.03, "largest_move_of_a_host_atom_Å": 0.13, "the_cell's_moment_μB": 2, "moment_on_the_guest_μB": 1.26, "highest_filled_orbital": {"eV": 0.78, "percent_on_the_guest": 32}, "lowest_empty_orbital": {"eV": 1.8, "percent_on_the_guest": 35}}, "-2": {"nearest_atoms_Å": {"As": [2.43, 2.43, 2.43, 2.43]}, "guest_off_its_site_Å": 0.01, "largest_move_of_a_host_atom_Å": 0.06, "the_cell's_moment_μB": 3, "moment_on_the_guest_μB": 1.88, "highest_filled_orbital": {"eV": 1.08, "percent_on_the_guest": 31}, "lowest_empty_orbital": {"eV": 2.46, "percent_on_the_guest": 18}}}}, "DD-RSH-CAM": {"moments_and_shares": "Hirshfeld's and Voronoi's, in our DFT code", "nearest_atoms_of_the_replaced_atom_Å": {"As": [2.45, 2.45, 2.45, 2.45]}, "by_charge": {"+1": {"nearest_atoms_Å": {"As": [2.35, 2.36, 2.36, 2.37]}, "guest_off_its_site_Å": 0.04, "largest_move_of_a_host_atom_Å": 0.13, "the_cell's_moment_μB": 0, "highest_filled_orbital": {"eV": -0.36, "percent_on_the_guest": 4}, "lowest_empty_orbital": {"eV": 1.53, "percent_on_the_guest": 35}}, "0": {"nearest_atoms_Å": {"As": [2.37, 2.38, 2.39, 2.4]}, "guest_off_its_site_Å": 0.09, "largest_move_of_a_host_atom_Å": 0.12, "the_cell's_moment_μB": 1, "moment_on_the_guest_μB": 0.72, "highest_filled_orbital": {"eV": 0.35, "percent_on_the_guest": 26}, "lowest_empty_orbital": {"eV": 1.73, "percent_on_the_guest": 35}}, "-1": {"nearest_atoms_Å": {"As": [2.39, 2.4, 2.44, 2.44]}, "guest_off_its_site_Å": 0.03, "largest_move_of_a_host_atom_Å": 0.13, "the_cell's_moment_μB": 2, "moment_on_the_guest_μB": 1.44, "highest_filled_orbital": {"eV": 0.67, "percent_on_the_guest": 27}, "lowest_empty_orbital": {"eV": 1.86, "percent_on_the_guest": 33}}, "-2": {"nearest_atoms_Å": {"As": [2.44, 2.44, 2.45, 2.45]}, "guest_off_its_site_Å": 0.01, "largest_move_of_a_host_atom_Å": 0.06, "the_cell's_moment_μB": 3, "moment_on_the_guest_μB": 2.07, "highest_filled_orbital": {"eV": 0.97, "percent_on_the_guest": 27}, "lowest_empty_orbital": {"eV": 2.6, "percent_on_the_guest": 9}}}}}, "structure": {"host": {"relaxed_in": "r²SCAN", "relaxed_by": "our DFT code", "cell": {"a": 4.014, "c": 5.669}, "sites": [["Ga", "1a", 0, 0, 0], ["Al", "1c", 0.5, 0.5, 0.5], ["As", "2g", 0, 0.5, 0.2507]], "starting_structure": "an ordered model of a disordered alloy, made by putting other elements into a structure from the Materials Project or the Crystallography Open Database and relaxing it with the learned potential PET-OMat"}, "defect_in_r²SCAN": {"supercell_vectors_Å": [[-4.014, -8.028, -5.669], [4.014, -8.028, 5.669], [-8.028, 4.014, 5.669]], "the_16_nearest_atoms_from_the_guest_by_charge_Å": {"+1": [["As", -1.93, 0.0, -1.39], ["As", 1.92, 0.0, -1.41], ["As", -0.02, 1.97, 1.35], ["As", -0.01, -1.98, 1.34], ["Ga", 2.02, 1.98, 2.79], ["Ga", 2.02, -2.0, 2.79], ["Al", 4.0, -0.01, -0.01], ["Ga", -2.04, -2.0, 2.8], ["Ga", -2.04, 1.99, 2.8], ["Al", -4.01, 0.0, 0.01], ["Ga", 1.96, -2.03, -2.87], ["Al", 0.01, 4.03, -0.07], ["Ga", -1.98, 2.03, -2.87], ["Ga", 1.99, 2.02, -2.88], ["Ga", -1.98, -2.03, -2.88], ["Al", -0.01, -4.04, -0.08]], "0": [["As", -0.01, 1.92, 1.42], ["As", 0.01, -1.93, 1.41], ["As", -2.04, 0.01, -1.27], ["As", 2.05, -0.01, -1.26], ["Ga", 2.0, -2.0, -2.73], ["Ga", 2.01, 1.99, -2.73], ["Ga", -2.0, -2.0, -2.75], ["Ga", -2.0, 2.01, -2.75], ["Al", 0.0, 4.0, 0.04], ["Al", 0.01, -4.01, 0.03], ["Ga", 2.0, 1.98, 2.87], ["Ga", -2.0, -1.99, 2.88], ["Ga", -2.0, 1.99, 2.88], ["Ga", 2.01, -2.0, 2.87], ["Al", -4.07, 0.01, 0.09], ["Al", 4.09, -0.01, 0.08]], "-1, not settled": [["As", 0.0, 1.91, 1.44], ["As", 0.01, -1.91, 1.44], ["As", -1.99, 0.0, -1.39], ["As", 2.0, -0.01, -1.38], ["Al", 0.01, 3.94, 0.01], ["Al", 0.0, -3.95, 0.01], ["Ga", -2.0, -1.99, -2.82], ["Al", -4.0, 0.0, 0.0], ["Ga", -2.02, 1.98, -2.83], ["Ga", 2.03, 1.97, -2.84], ["Ga", 2.03, -1.98, -2.83], ["Al", 4.01, 0.01, 0.0], ["Ga", -1.99, -2.0, 2.87], ["Ga", -1.99, 2.01, 2.87], ["Ga", 2.0, 2.02, 2.86], ["Ga", 1.99, -2.02, 2.86]], "-2": [["As", -1.97, -0.02, -1.41], ["As", 1.98, 0.0, -1.39], ["As", 0.01, 1.98, 1.4], ["As", 0.0, -1.98, 1.4], ["Al", -0.01, 3.98, 0.02], ["Al", -3.98, 0.0, -0.04], ["Al", -0.01, -3.98, 0.03], ["Ga", -1.96, 2.02, 2.82], ["Al", 3.99, 0.01, -0.02], ["Ga", -2.03, 1.95, -2.83], ["Ga", 2.03, 1.96, -2.84], ["Ga", -1.97, -2.03, 2.83], ["Ga", 1.96, -2.04, 2.83], ["Ga", -2.03, -1.98, -2.83], ["Ga", 2.04, -1.97, -2.83], ["Ga", 1.97, 2.05, 2.83]]}}}, "notes": {"on all the methods": ["Charges from +1 to −3 were calculated, in a supercell of 48 atoms whose images lie 10.6 Å apart. There, at one mean-value k-point, away from Γ, VASP relaxed 38 defect structures with PBEsol, and then, with r²SCAN, the best at each charge that the defect held. A relaxation stops, often at its first step in the second functional, once it is predicted to gain under 4 meV more in the first or 8 meV in the second (16 after its first step), and that gain is counted. One that runs out of steps may have up to 50 meV left. The size correction (after Kumagai and Oba) uses a static permittivity of 11.8. Of the structures in PBEsol, 16 began from random distortions, at charges of +1, 0, −1 and −2. Where PBEsol left other forms near the best there, the lowest few were relaxed in r²SCAN too. That stage found no clearly lower state that is counted.", "Only the nearest neighbours are listed, so longer bonds may be left out.", "Every value leaves out spin–orbit coupling, which in r²SCAN narrows the host's gap by 0.10 eV (7%).", "The host was relaxed with its symmetry kept. On a coarser k-mesh that both codes took, VASP's gap with the supercell's PAW files differs from our DFT code's in HSE06 by −0.003 eV (−0.2%), and in DD-RSH-CAM by −0.003 eV (−0.2%).", "DD-RSH-CAM's share of exact exchange comes from the electronic permittivity in r²SCAN, and wasn't made self-consistent. Fitted to the screening in the random-phase approximation on r²SCAN's bands, its inverse range is 1.20 Å⁻¹.", "The search can still miss a lower structure. In 91 settled defects of a random sample, twelve further random starting structures at each charge that they held lowered the least energy at some Fermi level by over 0.1 eV in 11, in r²SCAN's first supercell. The median of those falls was 0.4 eV (17% of the gap), and the largest 1.9 eV. Counting unstable charges too, 27 of 424 states fell by over 0.1 eV. This record's values include no such further random structures.", "To scale any error here, 0.1 eV is 5.4% of this crystal's gap in HSE06. The tests and other runs of ours that the methods' notes cite mostly used earlier builds of the programs."], "on r²SCAN": ["Aligned by the mean electrostatic potential, HSE06's valence-band top lies 0.20 eV below r²SCAN's, and its conduction-band bottom 0.19 eV above r²SCAN's, whose gap is 1.45 eV with the supercell's settings. Unless it is said below, a deep level stays put while those edges move, so its depth changes by that edge's shift.", "With r²SCAN, VASP also relaxed the states that are stable or nearly so in a larger supercell, of 96 atoms whose images lie 13.9 Å apart, and corrected them likewise. That changed their energies by +0.13 eV at +1, +0.15 eV at 0, +0.11 eV at −1 and −0.02 eV at −2. In that cell they and the perfect crystal were last relaxed with four k-points in place of one, which by itself changed their energies by up to 0.10 eV. The results include those changes, while the structures and the relaxation that follows a capture are the first cell's. Any other charge takes the change of the nearest one that was repeated. Counting from the valence-band top, the first cell alone gave (+1/0) at 0.89 eV; (0/−1) at 1.41 eV. A still larger cell might move (−1/−2) and the formation energy by up to as much again, either way.", "At a charge of −1, with two unpaired electrons and 77% of the atoms' spin on one Ru, it has 4 As at 2.39 to 2.43 Å, where Al had 4 As at 2.45 Å. At a charge of −2, with three unpaired electrons and 78% of the atoms' spin on one Ru, it has 4 As at 2.42 Å, where Al had 4 As at 2.45 Å. At a charge of 0, with one unpaired electron and 72% of the atoms' spin on one Ru, it has 4 As at 2.40 Å, where Al had 4 As at 2.45 Å. At a charge of +1, it has 4 As at 2.38 Å, where Al had 4 As at 2.45 Å.", "These energies put the crystal 4 meV per atom above its competing phases of other formulas, which is within the functional's error, so it is taken as level with them, which narrows the chemical potentials' range or fixes them.", "At a charge of +1 the defect can capture an electron from the conduction-band bottom, which frees 0.93 eV. The atoms then move, by 2.6 amu^½ Å in mass-weighted distance, and give 0.19 eV to phonons, so the emission peaks at 0.74 eV. Of that relaxation, 0.03 eV is the correction for the cell's size, mostly for the ions' polarisation beyond it. The motion and its forces are only those within the cell. By the forces that set off that motion, the phonons' mean energy is 24 meV, and so the Huang–Rhys factor is 7.8. That makes the band 0.16 eV wide at half its height in the cold, and 0.24 eV at 300 K. The two states' parabolas cross 0.73 eV up, which is the classical barrier to capture without light. Any error in HSE06's gap passes into these energies. Stiff modes rule the phonons' mean energy, so the Huang–Rhys factor is a lower bound. This isn't the light of a transition within Ru's own d or f shells, which wasn't calculated. In our tests of an earlier version of this method in GaN, emission peaks were 0.15 to 0.9 eV too low, or 4 to 26% of its gap.", "Where Ru has a partly filled d or f shell, its levels are less sure, since r²SCAN misplaces such a shell. The spin isn't settled, since in the first supercell, with no unpaired electrons the charge of −1 lies only about 0.09 eV higher than with two. That near the conduction-band bottom, and at so high a charge, (−1/−2) may not lie in the gap at all, given the error of the correction for the cell's size.", "At a charge of −3, where it isn't stable, the last carriers may be the band's own, which only so small a cell holds near the defect. The level (−1/−2) lies inside r²SCAN's own conduction band, and would leave the gap if it moved with that edge to HSE06's.", "The chemical potentials rest on energies at 0 K in r²SCAN, by our DFT code, of the elements, the host and any competing phases, each relaxed within its symmetry and searched for lower magnetic states in small cells. Those phases were picked from lists of known and predicted crystals by earlier calculations and learned potentials' estimates, so one may have been missed. Unmeasured cells that seem to be only the host with a little of the guest weren't counted."], "on HSE06": ["Our DFT code then relaxed the perfect cell and seven of the defect's structures in HSE06, on the same lattice. The perfect cell's atoms hardly moved. The valence-band top and the gap of 1.85 eV are HSE06's by our DFT code for the crystal's own cell, whose atoms were relaxed likewise, but on a k-mesh and with its symmetry kept. That hardly changed the gap.", "At each structure's end our DFT code searched for a lower electronic state, with the net spin free. The atoms were held in that search, so it can miss a state that is lower only once they have moved. For the states that count it found none more than 0.03 eV lower.", "With r²SCAN, VASP also relaxed the states that are stable or nearly so in a larger supercell, of 96 atoms whose images lie 13.9 Å apart, and corrected them likewise. That changed their energies by +0.13 eV at +1, +0.15 eV at 0, +0.11 eV at −1 and −0.02 eV at −2. In that cell they and the perfect crystal were last relaxed with four k-points in place of one, which by itself changed their energies by up to 0.10 eV. HSE06 wasn't run in that cell, and its energies at those charges are given the same changes. A still larger cell might move a level by up to as much again, either way. Any other charge takes the change of the nearest one that was repeated.", "As the Fermi level rises through the gap, the defect's charge goes from +1 to 0, then −1, then −2. (+1/0) lies 0.81 eV above the valence-band top and 1.03 eV below the conduction-band bottom. (0/−1) lies 1.28 eV above the valence-band top and 0.56 eV below the conduction-band bottom. (−1/−2) lies 1.70 eV above the valence-band top and 0.15 eV below the conduction-band bottom.", "Counting from the valence-band top, the study from r²SCAN's energies, in the same gap, has (+1/0) at 0.91 eV; (0/−1) at 1.36 eV; (−1/−2) at 1.74 eV.", "At a charge of −1, with two unpaired electrons and 63% of the atoms' spin on one Ru, it has 4 As at 2.39 to 2.43 Å, where Al had 4 As at 2.45 Å. At a charge of 0, with one unpaired electron and 60% of the atoms' spin on one Ru, it has 4 As at 2.39 Å, where Al had 4 As at 2.45 Å. At a charge of −2, with three unpaired electrons and 63% of the atoms' spin on one Ru, it has 4 As at 2.43 Å, where Al had 4 As at 2.45 Å. At a charge of +1, it has 4 As at 2.37 Å, where Al had 4 As at 2.45 Å.", "The defect's own relaxation in HSE06 gained 0.01 eV at +1, 0.00 eV at 0, 0.01 eV at −1, 0.01 eV at −2 and 0.01 eV at −3.", "At a charge of +1 the defect can capture an electron from the conduction-band bottom, which frees 1.03 eV. The atoms then move, by 2.9 amu^½ Å in mass-weighted distance, and give 0.21 eV to phonons, so the emission peaks at 0.82 eV. Of that relaxation, 0.03 eV is the correction for the cell's size, mostly for the ions' polarisation beyond it. The motion and its forces are only those within the cell. By the forces that set off that motion, the phonons' mean energy is 24 meV, and so the Huang–Rhys factor is 8.7. That makes the band 0.17 eV wide at half its height in the cold, and 0.25 eV at 300 K. The two states' parabolas cross 0.81 eV up, which is the classical barrier to capture without light. Any error in HSE06's gap passes into these energies. Stiff modes rule the phonons' mean energy, so the Huang–Rhys factor is a lower bound. This isn't the light of a transition within Ru's own d or f shells, which wasn't calculated. This hybrid's light, as it's calculated here, wasn't checked against measurement.", "Where Ru has a partly filled d or f shell, its levels are less sure, since its starting structures and spins come from semilocal functionals, and a hybrid too can misplace such a shell. That near the conduction-band bottom, and at so high a charge, (−1/−2) may not lie in the gap at all, given the error of the correction for the cell's size."], "on DD-RSH-CAM": ["Our DFT code then relaxed the perfect cell and seven of the defect's structures in DD-RSH-CAM, on the same lattice. The perfect cell's atoms moved by up to 0.01 Å, which gained 0.01 eV, and the defect's structures were given the same moves beforehand. The valence-band top and the gap of 2.01 eV are DD-RSH-CAM's by our DFT code for the crystal's own cell, whose atoms were relaxed likewise, but on a k-mesh and with its symmetry kept. That narrowed the gap by 0.01 eV. DD-RSH-CAM's share of exact exchange falls from 100% at short range to 10% at long range, which is the inverse of the crystal's electronic permittivity, and is half way between at 0.4 Å.", "At each structure's end our DFT code searched for a lower electronic state, with the net spin free. The atoms were held in that search, so it can miss a state that is lower only once they have moved. For the states that count it found none more than 0.03 eV lower.", "With r²SCAN, VASP also relaxed the states that are stable or nearly so in a larger supercell, of 96 atoms whose images lie 13.9 Å apart, and corrected them likewise. That changed their energies by +0.13 eV at +1, +0.15 eV at 0, +0.11 eV at −1 and −0.02 eV at −2. In that cell they and the perfect crystal were last relaxed with four k-points in place of one, which by itself changed their energies by up to 0.10 eV. DD-RSH-CAM wasn't run in that cell, and its energies at those charges are given the same changes. A still larger cell might move a level by up to as much again, either way. Any other charge takes the change of the nearest one that was repeated.", "As the Fermi level rises through the gap, the defect's charge goes from +1 to 0, then −1, then −2. (+1/0) lies 0.81 eV above the valence-band top and 1.20 eV below the conduction-band bottom. (0/−1) lies 1.26 eV above the valence-band top and 0.75 eV below the conduction-band bottom. (−1/−2) lies 1.66 eV above the valence-band top and 0.36 eV below the conduction-band bottom.", "Counting from the valence-band top, the study from r²SCAN's energies, in HSE06's gap of 1.8 eV, has (+1/0) at 0.91 eV; (0/−1) at 1.36 eV; (−1/−2) at 1.74 eV. That puts (+1/0) 0.93 eV, (0/−1) 0.49 eV and (−1/−2) 0.10 eV below HSE06's conduction-band bottom.", "At a charge of −1, with two unpaired electrons and 72% of the atoms' spin on one Ru, it has 4 As at 2.39 to 2.44 Å, where Al had 4 As at 2.45 Å. At a charge of 0, with one unpaired electron and 69% of the atoms' spin on one Ru, it has 4 As at 2.39 Å, where Al had 4 As at 2.45 Å. At a charge of −2, with three unpaired electrons and 69% of the atoms' spin on one Ru, it has 4 As at 2.44 Å, where Al had 4 As at 2.45 Å. At a charge of +1, it has 4 As at 2.36 Å, where Al had 4 As at 2.45 Å.", "The defect's own relaxation in DD-RSH-CAM gained 0.01 eV at +1, 0.01 eV at 0, 0.02 eV at −1, 0.03 eV at −2 and 0.02 eV at −3.", "At a charge of +1 the defect can capture an electron from the conduction-band bottom, which frees 1.20 eV. The atoms then move, by 2.3 amu^½ Å in mass-weighted distance, and give 0.09 eV to phonons, so the emission peaks at 1.11 eV. Of that relaxation, 0.03 eV is the correction for the cell's size, mostly for the ions' polarisation beyond it. The motion and its forces are only those within the cell. They relax too little within the cell for the phonons' energy to be told from noise, but by a classical estimate the band is 0.16 eV wide at half its height at 300 K. As it came, that energy is 43 meV, for a Huang–Rhys factor of 2.2, which is only for information. The two states' parabolas cross 3.3 eV up, which is the classical barrier to capture without light. Any error in DD-RSH-CAM's gap passes into these energies. The two charges' structures weren't found in matching places and orientations, and copies that are alike in the crystal can differ in energy in this supercell at its one k-point. So the final state was relaxed again from its copy nearest the initial structure, and ended 0.14 eV higher. The forces lead towards that copy, so the relaxation and distance above are to it. This isn't the light of a transition within Ru's own d or f shells, which wasn't calculated. With so little relaxation the barrier can't be told from noise either. This hybrid's light, as it's calculated here, wasn't checked against measurement.", "Where Ru has a partly filled d or f shell, its levels are less sure, since its starting structures and spins come from semilocal functionals, and a hybrid too can misplace such a shell."]}, "run_times": ["HSE06 single point, with a search for lower states, in our DFT code, 2 runs (48 atoms): 235 to 384 s each on 8 vCPUs (AMD EPYC, Intel Xeon).", "HSE06 relaxation, with a search for lower states, in our DFT code, 9 runs (48 atoms): 103 to 1,547 s each on 8 vCPUs (AMD EPYC, Intel Xeon).", "HSE06 band edges of the host in our DFT code, 2 runs (4 atoms): 6 to 10 s each on 16 vCPUs (AMD EPYC, Intel Xeon).", "HSE06 relaxation of the host's own cell in our DFT code (4 atoms): 9 s on 8 vCPUs (AMD EPYC).", "DD-RSH-CAM single point, with a search for lower states, in our DFT code, 2 runs (48 atoms): 261 to 509 s each on 8 vCPUs (AMD EPYC).", "DD-RSH-CAM relaxation, with a search for lower states, in our DFT code, 9 runs (48 atoms): 252 to 2,311 s each on 8 vCPUs (AMD EPYC, Intel Xeon).", "DD-RSH-CAM band edges of the host in our DFT code, 2 runs (4 atoms): 14 to 33 s each on 16 vCPUs (AMD EPYC, Intel Xeon).", "DD-RSH-CAM relaxation of the host's own cell in our DFT code (4 atoms): 11 s on 8 vCPUs (AMD EPYC).", "HSE06 single point of a reference in our DFT code, 2 runs (1 to 2 atoms): 7 to 35 s each on 8 vCPUs (AMD EPYC).", "r²SCAN single point, with a search for lower states, in our DFT code, 5 runs (48 atoms): 46 to 189 s each on 8 vCPUs (AMD EPYC, Intel Xeon).", "r²SCAN single point of a reference in our DFT code, 2 runs (1 to 2 atoms): 3 to 6 s each on 8 vCPUs (AMD EPYC).", "G₀W₀ of the host in our DFT code (4 atoms): 11 s on 16 vCPUs (AMD EPYC).", "G₀W₀ of a doped supercell in our DFT code (48 atoms): 51 s on 16 vCPUs (AMD EPYC)."]}